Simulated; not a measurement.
{"material": "amorphous SiO₂/largely crystalline HfO₂ with an oxide layer of 75% Sc and 25% Ge", "family": "dipole layers between amorphous silica and largely crystalline hafnia", "design": {"dopant": "Ge", "codopant": "Sc", "share": 75}, "added_cations_1e14_per_cm2": {"Ge": 1.81, "Sc": 5.44}, "method": "Learned potentials made this structure. NEP89 quenched the two films, and PET-MAD relaxed them, and then, with every mass set to 25 u, melted the middle of the stack at 5000 K, held it at 3200 K for 4.5 ps, cooled it to 1400 K in 9 ps and then to 100 K, and relaxed it. r²SCAN at 500 eV (PAW, Γ point, dipole correction) then relaxed it for up to 12 steps, towards 0.12 eV/Å. Atoms tagged 0 stayed where the potentials put them, and those tagged 2 moved as one body. The undoped stacks' and crystalline oxides' values were calculated beforehand in the DFT code, with the same PAW files. A threshold shift is the vacuum step of a blank, which is the same stack with a layer of HfO₂, less this stack's.", "check_against_measurements": "This method missed its check: for six elements, differences between mean shifts were 0.32 V off, where 0.25 was allowed and predicting no change gives 0.44. That supports a large change's direction, and not its size. The other quantities are unchecked. No measured shift was compared for Ge. Measured with Sc alone, in other stacks: −0.05 V for a whole film of its oxide, with fixed charge taken out (Adachi et al., ECS Transactions 11(4), 157, 2007).", "limits": "There is no silicon channel, gate metal or fixed charge, and the layer was put at the interface by hand. The potentials have no explicit long-range electrostatics. PET-MAD's energies favour large dipoles more than r²SCAN's do, so it probably exaggerates differences between layers. The slab's free faces can set its gap. The melt's height is fixed by an assumed volume for each oxide, which the added thickness mostly repeats.", "note": "This is one small glass. Its step scatters from glass to glass by 0.6 to 1.2 V, depending on the layer, so only the mean of many is a prediction. A state's shares are as the DFT code divides it among the atoms, and another division would give other shares.", "zero_of_the_shifts": "The blank only adds HfO₂ to HfO₂, which should shift nothing, yet its vacuum step lies 0.26 ± 0.05 V from that of the stack with no layer, for an unknown cause. So the zero of these shifts is unsure by about that much, and those from the blank were mostly more negative than the measured ones. This layer's mean shift is negative from the blank and positive from the stack with no layer, so the calculation doesn't show which way it moves a threshold.", "threshold_shift_of_all_cells_V": {"mean": -0.05, "standard_error": 0.074, "cells": 128, "mean_from_the_stack_with_no_layer": 0.215}, "r2SCAN": {"vacuum_step_hafnia_less_silica_eV": -2.238, "slab_gap_eV": 4.063, "highest_filled_state_shares": {"Si": 0.01, "O": 0.95, "Hf": 0.0, "Sc": 0.03, "Ge": 0.0}, "lowest_empty_state_shares": {"Si": 0.0, "O": 0.39, "Hf": 0.61, "Sc": 0.0, "Ge": 0.0}, "threshold_shift_V": 1.387, "largest_force_left_eV_per_angstrom": 0.073, "dopants": {"Ge": {"effective_coordination_number": 3.97, "oxygen_bond_angstrom": 1.751, "share_of_its_oxygens_on_Si": 0.5, "share_of_its_oxygens_on_Hf": 0.25}, "Sc": {"effective_coordination_number": 4.97, "oxygen_bond_angstrom": 2.076, "share_of_its_oxygens_on_Si": 0.38, "share_of_its_oxygens_on_Hf": 0.62}}, "Si_O_Si_bridges": 40, "oxygens_on_one_Si": 16, "O_O_bonds": 0}, "structure_from_the_learned_potentials": {"cell_angstrom": [10.5, 10.5, 29.0], "elements": "Si O Si O O O O O O Si O O O O Si Si O Si O Si O O O O Si O Si Si O O Si O O Si Si Si O O O Si O Si O O O Si Si Si Si O O O O O O O O O O O Si Si O O Si O O Si O O O O O O O Hf Hf O O Hf O O O Hf O O Hf O Hf O O Hf O Hf O O Hf Hf O O Hf O O Hf O O O O Hf Hf Hf O O O O O Hf O Hf O O O O O O O O Hf Hf O O O Hf Hf Hf O O O O O O Hf Hf O O O O O Sc Sc O O Sc Sc Ge O Ge Sc O Sc O O O O O", "tags": "000101000011010100011110011110011111011001010010000110010001110111100011112121111121212121212111112212112121222211122122222112111221221212221222111111111111111111111", "positions_angstrom": [[9.522, 5.212, 6.507], [1.116, 10.161, 7.717], [8.882, 2.516, 6.5], [2.748, 4.57, 14.43], [2.77, 6.05, 5.674], [8.244, 2.541, 12.769], [8.828, 3.955, 5.723], [6.67, 3.954, 9.073], [2.35, 8.626, 5.792], [1.227, 9.735, 6.128], [0.456, 7.044, 12.78], [7.964, 4.241, 15.635], [7.623, 1.512, 6.233], [4.508, 8.169, 10.236], [9.323, 7.994, 6.447], [3.375, 4.387, 9.258], [2.025, 3.406, 5.412], [4.542, 7.228, 8.958], [2.175, 1.933, 7.463], [4.329, 4.652, 14.752], [8.324, 0.881, 10.89], [0.759, 1.814, 9.63], [4.59, 5.606, 16.098], [5.944, 7.46, 8.139], [6.15, 8.318, 6.759], [4.434, 10.272, 11.609], [9.845, 7.81, 9.551], [1.416, 8.34, 13.111], [2.72, 0.145, 9.618], [8.635, 5.38, 7.874], [1.447, 2.0, 6.005], [5.179, 8.226, 15.02], [6.17, 2.234, 11.039], [5.459, 9.054, 11.18], [9.665, 3.193, 13.062], [1.416, 2.648, 10.877], [1.71, 0.561, 5.285], [4.265, 3.07, 9.507], [9.245, 4.828, 13.185], [3.375, 7.465, 6.243], [9.518, 6.581, 5.664], [7.276, 1.502, 11.988], [7.717, 8.217, 6.339], [4.223, 5.736, 9.577], [3.365, 7.484, 7.868], [2.111, 4.739, 6.388], [2.845, 0.034, 11.25], [8.258, 4.146, 8.85], [6.875, 0.624, 7.399], [3.033, 4.495, 7.684], [9.944, 7.774, 7.953], [6.59, 0.588, 13.109], [0.296, 3.295, 11.881], [5.924, 9.937, 6.851], [8.842, 2.826, 8.098], [9.577, 9.343, 10.009], [4.935, 7.755, 5.788], [0.576, 4.932, 6.887], [10.242, 9.147, 5.758], [2.014, 9.243, 11.869], [8.184, 10.154, 9.864], [5.808, 2.665, 9.528], [5.98, 1.523, 8.391], [6.769, 9.464, 10.327], [8.563, 5.419, 14.65], [9.048, 4.358, 10.234], [0.596, 6.911, 10.073], [1.67, 0.915, 8.615], [10.326, 1.927, 6.128], [8.086, 10.448, 8.244], [2.112, 4.024, 10.27], [1.794, 6.173, 16.479], [1.158, 8.817, 19.086], [1.507, 6.411, 19.903], [1.43, 4.764, 23.711], [1.699, 0.085, 18.21], [8.435, 6.209, 22.181], [4.988, 5.628, 13.553], [3.52, 9.682, 19.062], [10.131, 7.522, 19.552], [8.354, 1.194, 20.03], [7.522, 6.58, 14.187], [6.678, 2.373, 21.705], [10.18, 2.515, 19.552], [1.424, 2.32, 23.648], [4.993, 6.743, 20.018], [3.179, 3.616, 23.287], [1.292, 3.713, 19.756], [6.68, 3.623, 23.291], [1.508, 1.187, 20.012], [4.933, 10.014, 23.707], [3.18, 2.797, 19.607], [10.177, 7.616, 21.69], [3.042, 7.854, 19.6], [6.358, 9.47, 18.609], [10.19, 0.892, 18.247], [8.186, 0.193, 18.262], [4.9, 0.33, 18.093], [6.683, 10.343, 21.894], [8.436, 10.021, 23.705], [6.603, 2.837, 19.644], [3.183, 5.087, 21.895], [0.745, 9.452, 14.138], [6.847, 7.698, 19.513], [10.18, 10.342, 21.884], [4.951, 3.977, 19.843], [3.178, 2.366, 21.7], [6.582, 1.52, 18.14], [4.933, 0.958, 22.185], [10.183, 8.87, 23.273], [1.431, 0.954, 22.173], [10.172, 2.37, 21.694], [4.919, 1.374, 20.011], [3.762, 7.111, 17.959], [8.392, 6.55, 20.165], [8.431, 2.328, 23.657], [4.933, 6.205, 22.184], [5.157, 3.288, 14.981], [3.184, 8.868, 23.278], [6.693, 7.621, 21.699], [3.187, 7.614, 21.695], [3.185, 10.339, 21.887], [4.927, 4.766, 23.715], [8.322, 1.178, 16.421], [8.744, 8.823, 18.9], [1.433, 7.573, 23.643], [6.398, 3.908, 17.713], [1.238, 5.07, 18.072], [9.931, 5.821, 11.261], [8.443, 7.577, 23.656], [6.682, 5.094, 21.902], [3.15, 4.324, 18.157], [8.431, 0.962, 22.179], [1.432, 6.2, 22.177], [4.941, 5.361, 18.164], [4.926, 2.323, 23.661], [9.977, 6.124, 18.183], [4.938, 7.574, 23.654], [8.432, 4.771, 23.712], [10.182, 5.088, 21.891], [3.3, 0.192, 14.132], [6.688, 8.871, 23.283], [10.178, 3.617, 23.283], [1.434, 10.014, 23.698], [8.469, 3.706, 19.363], [10.347, 2.738, 14.408], [8.667, 7.033, 10.431], [2.312, 1.542, 11.698], [5.204, 10.272, 14.307], [10.092, 2.041, 16.204], [3.192, 1.536, 18.002], [5.896, 8.259, 12.522], [8.312, 4.96, 17.669], [6.545, 2.499, 16.119], [1.995, 10.221, 15.133], [9.844, 5.964, 15.412], [5.874, 7.089, 13.855], [3.42, 7.426, 16.0], [6.814, 6.419, 18.011], [1.222, 5.844, 14.596], [2.456, 7.555, 14.136], [10.416, 3.55, 17.559], [1.162, 0.803, 16.236], [2.622, 9.312, 16.552], [5.404, 0.589, 16.126]]}, "structure_after_r2SCAN": {"cell_angstrom": [10.5, 10.5, 29.0], "elements": "Si O Si O O O O O O Si O O O O Si Si O Si O Si O O O O Si O Si Si O O Si O O Si Si Si O O O Si O Si O O O Si Si Si Si O O O O O O O O O O O Si Si O O Si O O Si O O O O O O O Hf Hf O O Hf O O O Hf O O Hf O Hf O O Hf O Hf O O Hf Hf O O Hf O O Hf O O O O Hf Hf Hf O O O O O Hf O Hf O O O O O O O O Hf Hf O O O Hf Hf Hf O O O O O O Hf Hf O O O O O Sc Sc O O Sc Sc Ge O Ge Sc O Sc O O O O O", "tags": "000101000011010100011110011110011111011001010010000110010001110111100011112121111121212121212111112212112121222211122122222112111221221212221222111111111111111111111", "positions_angstrom": [[9.522, 5.212, 6.507], [1.116, 10.161, 7.717], [8.882, 2.516, 6.5], [2.891, 4.833, 14.395], [2.77, 6.05, 5.674], [8.322, 2.689, 12.722], [8.828, 3.955, 5.723], [6.67, 3.954, 9.073], [2.35, 8.626, 5.792], [1.227, 9.735, 6.128], [0.59, 7.197, 12.733], [8.161, 4.49, 15.53], [7.623, 1.512, 6.233], [4.528, 8.228, 10.201], [9.323, 7.994, 6.447], [3.402, 4.41, 9.241], [2.025, 3.406, 5.412], [4.542, 7.228, 8.958], [2.175, 1.933, 7.463], [4.471, 4.971, 14.686], [8.418, 0.951, 10.866], [0.761, 1.825, 9.628], [4.749, 5.989, 15.988], [5.944, 7.46, 8.139], [6.15, 8.318, 6.759], [4.517, 10.379, 11.537], [9.934, 7.879, 9.542], [1.512, 8.527, 13.047], [2.792, 0.227, 9.575], [8.635, 5.38, 7.874], [1.447, 2.0, 6.005], [5.35, 8.537, 14.918], [6.227, 2.271, 11.026], [5.504, 9.137, 11.097], [9.721, 3.385, 12.985], [1.441, 2.713, 10.82], [1.71, 0.561, 5.285], [4.27, 3.086, 9.526], [9.308, 5.024, 13.078], [3.375, 7.465, 6.243], [9.518, 6.581, 5.664], [7.386, 1.606, 11.947], [7.717, 8.217, 6.339], [4.243, 5.75, 9.591], [3.365, 7.484, 7.868], [2.111, 4.739, 6.388], [2.934, 0.163, 11.201], [8.258, 4.146, 8.85], [6.875, 0.624, 7.399], [3.033, 4.495, 7.684], [9.944, 7.774, 7.953], [6.747, 0.703, 13.094], [0.344, 3.426, 11.804], [5.924, 9.937, 6.851], [8.842, 2.826, 8.098], [9.646, 9.407, 10.002], [4.935, 7.755, 5.788], [0.576, 4.932, 6.887], [10.242, 9.147, 5.758], [2.072, 9.402, 11.791], [8.246, 10.21, 9.851], [5.812, 2.67, 9.52], [5.98, 1.523, 8.391], [6.813, 9.558, 10.266], [8.713, 5.669, 14.531], [9.088, 4.405, 10.207], [0.732, 7.017, 10.015], [1.67, 0.915, 8.615], [10.326, 1.927, 6.128], [8.086, 10.448, 8.244], [2.104, 4.096, 10.215], [1.964, 6.593, 16.359], [1.377, 9.381, 18.988], [1.723, 6.99, 19.792], [1.657, 5.428, 23.588], [1.912, 0.614, 18.078], [8.662, 6.873, 22.058], [5.117, 5.899, 13.463], [3.729, 10.224, 18.937], [10.351, 8.091, 19.42], [8.573, 1.797, 19.91], [7.65, 6.832, 14.176], [6.905, 3.038, 21.582], [10.406, 3.084, 19.425], [1.65, 2.985, 23.526], [5.215, 7.343, 19.902], [3.406, 4.281, 23.165], [1.508, 4.285, 19.683], [6.907, 4.288, 23.169], [1.734, 1.775, 19.884], [5.16, 10.679, 23.585], [3.396, 3.346, 19.475], [10.404, 8.28, 21.567], [3.272, 8.398, 19.465], [6.581, 10.033, 18.549], [10.409, 1.436, 18.149], [8.395, 0.721, 18.168], [5.114, 0.864, 18.007], [6.91, 11.008, 21.772], [8.663, 10.685, 23.583], [6.834, 3.416, 19.501], [3.41, 5.752, 21.773], [0.859, 9.654, 14.084], [7.068, 8.243, 19.372], [10.407, 11.007, 21.761], [5.182, 4.556, 19.722], [3.405, 3.03, 21.577], [6.792, 2.061, 18.02], [5.16, 1.622, 22.063], [10.41, 9.534, 23.151], [1.658, 1.619, 22.05], [10.399, 3.034, 21.571], [5.138, 1.964, 19.898], [3.956, 7.59, 17.838], [8.619, 7.148, 20.053], [8.658, 2.992, 23.534], [5.16, 6.87, 22.061], [5.322, 3.631, 14.93], [3.412, 9.533, 23.155], [6.92, 8.286, 21.576], [3.414, 8.279, 21.572], [3.412, 11.004, 21.764], [5.154, 5.431, 23.593], [8.528, 1.594, 16.326], [8.964, 9.358, 18.737], [1.66, 8.237, 23.52], [6.627, 4.438, 17.594], [1.445, 5.6, 18.011], [10.122, 5.84, 11.158], [8.67, 8.242, 23.533], [6.909, 5.758, 21.779], [3.358, 4.842, 18.06], [8.658, 1.626, 22.056], [1.659, 6.865, 22.054], [5.166, 5.87, 18.035], [5.153, 2.988, 23.538], [10.189, 6.669, 18.071], [5.165, 8.238, 23.531], [8.659, 5.436, 23.59], [10.409, 5.752, 21.769], [3.411, 0.435, 14.007], [6.915, 9.535, 23.161], [10.406, 4.282, 23.161], [1.661, 10.679, 23.576], [8.697, 4.294, 19.224], [10.48, 3.035, 14.314], [8.813, 7.062, 10.448], [2.38, 1.661, 11.648], [5.326, 10.572, 14.294], [10.284, 2.488, 16.151], [3.402, 2.065, 17.866], [6.056, 8.366, 12.39], [8.554, 5.482, 17.502], [6.764, 2.924, 16.027], [2.09, 10.527, 15.011], [9.976, 6.205, 15.333], [6.014, 7.343, 13.79], [3.567, 7.821, 15.881], [7.039, 6.944, 17.888], [1.389, 6.113, 14.521], [2.621, 7.798, 14.024], [10.66, 4.059, 17.468], [1.315, 1.186, 16.086], [2.76, 9.693, 16.45], [5.598, 0.984, 16.054]]}, "run_times": ["melt and quench of 2 cells with the learned potential PET-MAD, 64 runs (165 atoms): 1,991 to 5,880 s each on 4 vCPUs (AMD EPYC, Intel Xeon).", "r²SCAN relaxation, 128 runs (165 atoms): 129 to 1,307 s each on 16 vCPUs (AMD EPYC, Intel Xeon).", "HSE06 single point, 4 runs (165 atoms): 437 to 1,139 s each on 16 vCPUs (AMD EPYC, Intel Xeon)."]}